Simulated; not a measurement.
{"step": "IrCp(CO)2* → IrCp(CO)* + CO*", "covered_by": "NH*, 9 in the cell, or 5.6 a nm²", "abbreviations": {"Cp": "cyclopentadienyl, C5H5"}, "face": "Ir(111)", "about": "Part of a network of reactions for the thermal atomic layer deposition of Ir on itself. The slab was cut from the crystal at rev-vdW-DF2's lattice (a = 3.859 Å), and is 11.1 Å thick, with its lowest 67% of atoms held. In rev-vdW-DF2's tests of this slab with Cl, CO and an adatom, a finer k-mesh than the energies' moved an energy of adsorption by up to 0.02 eV (1.0%), a wider cell (where the site was the same) by 0.05 eV (2.3%), and more held layers by 0.06 eV (2.9%), where the percentages are of those energies' mean size.", "method": "Plane-wave PAW DFT in our DFT code. rev-vdW-DF2 made the structures and vibrations, from starts that learned potentials proposed, and r²SCAN+rVV10, optB88-vdW and RPBE are single points on those structures. optB88-vdW is close kin to rev-vdW-DF2, so their agreement shows little. RPBE has no dispersion, so it binds large fragments too weakly, to the slab and to each other. A star marks what is adsorbed. Energies are electronic, with no zero-point energy unless they say so. PET-MAD ran with D3 dispersion. The slab is Ir150, with its lowest 100 atoms held, in a cell of 1.61 nm² by 30 Å, with a dipole correction. Its k-mesh is 2×2 shifted for structures and 3×3 shifted for energies, which are extrapolated from a Gaussian smearing of 0.2 eV. Each energy had a search for lower electronic states. rev-vdW-DF2's also tested for a magnet, and the other methods have spin only where it found one. In a bond or a structure the slab's atoms are marked (s) and the layer's (l), and z is from the slab's highest atom under the layer alone. Atoms count as bonded within 1.22 times the sum of their covalent radii plus 0.1 Å, and hollows of different stacking aren't told apart. Wavenumbers are with the slab held still, so by the reduced mass the stretch of a bond to one of its atoms is too low, by up to about half where that atom is much the lighter. The layer is held still too, so the stretch of a heavy atom's bond to one of its light atoms can be several times too low. The layer's copies are spectators, and whatever the equation names is added to them. Every structure has that same count, which stay whole on the slab but are arranged anew, and its energy is taken against the layer alone, as its own search arranged it, which needn't be the lowest way. What is added can squeeze the spectators into the rest of a small cell, which can cost more than on a wide face at this coverage. Only a metal atom that is added, bare or in a complex, may bond to spectators, and not if one of its ligands is their like. Any other bond to one counts as another species, and so as another step. Whether such a layer would form, or last at a process's temperature, isn't tested here. Each reactant and product is at its lowest found, in a cell of its own with the whole layer. But IrCp(CO)2* was sought by landing the free molecule, so a lower form may lie behind a barrier. A path may pass through such a form, and the values still count from the given one.", "the_layer_alone_in_rev-vdW-DF2": {"copies_by_their_bonds": {"N to 3 Ir": 9}}, "search": "The learned potential PET-MAD began 18 scans and 40 guesses with the bonds half made, tried tops in 64 further arrangements of the spectators, and refined the lowest. DFT tried 3 of its lowest paths, and a lower one may exist. Moves between sites, of the spectators too, are taken to be faster than the step.", "known_errors": ["Against 15 barriers of small molecules on Ru, Rh, Ir and NiAl, derived from measurements (three are those of functionals that match molecular beams, one of them RPBE), the mean absolute error was 0.41 eV (46% of the mean size) in rev-vdW-DF2, 0.50 (55%) in r²SCAN+rVV10, 0.35 (39%) in optB88-vdW and 0.16 (18%) in RPBE. On average rev-vdW-DF2 put the 7 from the gas 0.56 eV (77%) too low, the 5 splittings on the surface 0.29 eV (31%) too low and the 3 recombinations 0.28 eV (22%) too high. In rev-vdW-DF2, 29 differences between them of over 0.2 eV (0.87 on average) were 58% off, and 86% had the right sign. So rev-vdW-DF2 missed our pass mark (0.2 eV and 25%, with differences under 50% off and 85% right in sign). RPBE met it. Trends between faces are barely tested. No measured case had a halogen, a precursor or a large ligand, or was on Mo or a silicide.", "In all 26 whole reactions that were checked against tabulated enthalpies (of metal halides, carbonyls and RuO₄), all four methods put the way from the gaseous precursor to the film too far uphill, by a mean 1.6 to 1.9 eV a molecule (47% to 57% of the mean size). Their spread doesn't show this error, and how it's shared among the steps is unknown.", "That check is of clean faces. Among spectators only two values were checked, water's binding among O on Ru and CO's barrier to burning among O on Rh (with 0.44 of a layer, against the measured 0.5), and the mean absolute error was 0.18 eV (20% of the mean size) in rev-vdW-DF2, 0.33 (37%) in r²SCAN+rVV10, 0.18 (21%) in optB88-vdW and 0.27 (30%) in RPBE. These are too few for a pass.", "A lower arrangement may exist. A fragment that is no step's reactant has seldom had such a start.", "Of 161 random states and tops on covered faces, a search twice as long from another seed found one lower by over 0.1 eV for 29 (18%), by 1.12 eV at most, and only a higher one for 25. It found one for 1 of the 2 that had none.", "In 14 random cases with no spin in the narrower cells, VASP's r²SCAN+rVV10 gave the saddles' heights over their two ends within 0.008 eV of this program's on average (1.0% of their mean size), and 0.04 eV at worst."], "outcome": "The top is a saddle that was converged on DFT's forces, with a negative curvature along its mode. DFT relaxations from its two sides gave the structures before and after it. Those could stop at 0.05 eV/Å, so either may be a shelf and no true minimum.", "top_above_the_reactants_eV": {"covered": {"r²SCAN+rVV10": 0.62, "RPBE": 0.58}, "clean": {"rev-vdW-DF2": 0.32, "r²SCAN+rVV10": 0.3, "optB88-vdW": 0.27, "RPBE": -0.06}}, "top_above_the_free_molecule_eV": {"covered": {"r²SCAN+rVV10": -2.31, "optB88-vdW": -1.82, "RPBE": 0.24, "signs": "differ, but only by RPBE's"}, "clean": {"rev-vdW-DF2": -3.23, "r²SCAN+rVV10": -3.79, "optB88-vdW": -3.18, "RPBE": -1.43}}, "rise_of_the_top_from_the_clean_face_eV": {"r²SCAN+rVV10": 1.47, "optB88-vdW": 1.36, "RPBE": 1.67, "signs": "agree"}, "entrance": "PET-MAD pressed the molecule through the layer onto the slab and lifted it off in several ways, and DFT relaxed only the highest point of the lowest one or two, with the height of its centre held and springs that keep its bonds from stretching far, which can raise it. A point whose layer then moved by over 0.8 Å is passed over, so the easiest way in may be lower. It lay 3.1 Å from the slab, and at -0.49 eV against the free molecule in rev-vdW-DF2. So no clear barrier over the gas was seen, but the potential may hide one further in.", "rates": {"about": "By transition-state theory, at kT/h over the highest in free energy of the top and the two sides, with no tunnelling, diffusion or count of equivalent paths. Where two fragments meet, a constant is per site, and is to be multiplied by both coverages. The adsorbate's atoms vibrate harmonically on a rigid slab, with imaginary modes and those under 50 cm⁻¹ raised to that, which understates the entropy of what is loosely bound. They leave out the layer's own vibrations and the entropy of its arrangements. The products apart have no energy here, so no rise to them is counted.", "°C": [200, 300, 400], "forward": {"rev-vdW-DF2_zero_point_change_to_the_top_eV": 0.0, "rev-vdW-DF2_prefactor_over_the_top_at_300_°C_per_s": "3.3e+12", "log10_rate_constant_per_s": {"rev-vdW-DF2": [6.1, 7.2, 8.0], "r²SCAN+rVV10": [5.8, 7.0, 7.8], "optB88-vdW": [6.1, 7.2, 8.0], "RPBE": [6.2, 7.3, 8.1], "range": [0.4, 0.3, 0.3], "range_without_RPBE": [0.3, 0.2, 0.2]}}, "from_the_gas": {"about": "Of an ideal gas that is trapped at every collision, and then either leaves or takes this step, on 15 sites a nm². It assumes a free way to where the path begins, which may be a ready hole in the layer, so the real chance may be orders of magnitude lower.", "collisions_per_site_and_s_at_10_Pa": [4600.0, 4100.0, 3800.0], "log10_chance_per_collision_if_the_way_in_is_free": {"rev-vdW-DF2": [0.0, 0.0, 0.0], "r²SCAN+rVV10": [0.0, 0.0, 0.0], "optB88-vdW": [0.0, 0.0, 0.0], "RPBE": [-9.4, -8.8, -8.4], "range": [9.4, 8.8, 8.4], "range_without_RPBE": [0.0, 0.0, 0.0]}}}, "in_rev-vdW-DF2": {"apart": {"IrCp(CO)2*": "Ir to 3 Ir; C to 1 Ir (×2)"}, "along_the_path": {"before": {"eV_against_the_top_on_the_structures_mesh": -0.32, "parting_Ir1–C12_Å": 2.05, "bonded": "Ir to 3 Ir; C to 1 Ir (×2)"}, "top": {"eV_against_the_top_on_the_structures_mesh": 0.0, "parting_Ir1–C12_Å": 3.0, "bonded": "Ir to 3 Ir; C to 1 Ir (×2)"}, "after": {"eV_against_the_top_on_the_structures_mesh": -0.55, "parting_Ir1–C12_Å": 3.47, "bonded": "Ir to 3 Ir; C to 1 Ir (×2)"}}, "at_the_top": {"bonds_to_the_slab_Å": {"Ir1–Ir(s)": [2.56, 2.68, 3.07], "C12–Ir(s)": [1.82], "C14–Ir(s)": [1.96]}, "own_bonds_Å": {"Ir1–C2": 2.26, "Ir1–C4": 2.24, "C2–C4": 1.42, "Ir1–C6": 2.22, "C4–C6": 1.45, "Ir1–C8": 2.24, "C6–C8": 1.43, "Ir1–C10": 2.21, "C2–C10": 1.44, "C8–C10": 1.44, "C12–O13": 1.17, "Ir1–C14": 2.02, "C14–O15": 1.2}, "bader_charge_e": -0.26, "bader_charges_e": {"Ir1": 0.4, "C2": -0.07, "C4": -0.08, "C6": -0.09, "C8": -0.09, "C10": -0.09, "C12": 0.9, "O13": -1.15, "C14": 0.74, "O15": -1.15}, "work_function_eV": {"the_layer_alone": 3.59, "with_it": 3.5}, "wavenumbers_cm-1": "52i 46 61 70 80 102 114 122 139 275 285 309 326 390 454 458 492 519 531 542 576 786 798 804 812 823 868 885 978 995 1036 1046 1098 1240 1322 1330 1390 1406 1689 1898 3128 3136 3145 3149 3164", "to_the_nearest_spectators_Å": ["O15–H(l) 2.34", "O15–H(l) 2.34", "H11–H(l) 2.47"], "structure_Å": "Ir1 0.00 0.00 2.09; C2 0.63 -0.21 4.25; H3 1.36 0.49 4.67; C4 -0.77 0.00 4.20; H5 -1.32 0.85 4.61; C6 -1.36 -1.10 3.47; H7 -2.41 -1.24 3.23; C8 -0.31 -1.99 3.08; H9 -0.41 -2.88 2.47; C10 0.94 -1.40 3.52; H11 1.93 -1.82 3.36; C12 -2.30 1.93 1.92; O13 -2.67 2.22 2.99; C14 1.00 1.76 1.99; O15 1.43 2.48 2.85; Ir(s) -0.50 -0.90 -0.24; Ir(s) -1.86 1.54 0.19; Ir(s) 0.87 1.51 0.05; H(l) 3.57 3.12 2.15; H(l) 0.85 4.63 2.13; H(l) 2.23 -3.95 2.15"}}, "notes": ["IrCp(CO)2* is bound differently on the clean face (Ir to 3 Ir; C to 1 Ir (×5)), so the two faces' values are of unlike states.", "Where a top lies below the reactants or the products, the barrier is only the rise to the higher of those."], "doubts": ["Some of these results are doubtful; see the notes after them."], "notes_on_the_results": {"doubts": ["IrCp(CO)2* on the clean face has a ring that lies on the slab, and holds its Ir by only one carbon, so it's well on the way to splitting."]}, "run_times": ["a search for a fragment's layers with the learned potential PET-MAD (200 atoms): 5,851 s on 16 vCPUs (AMD EPYC).", "anneals by molecular dynamics, and relaxations with a learned potential, and not DFT (168 atoms): 184 s on one shared H100.", "relaxations with a learned potential, and not DFT (168 atoms): 2 s on one shared H100.", "rev-vdW-DF2 relaxation of a slab in our DFT code, 5 runs (168 atoms): 226 to 485 s each on 16 vCPUs (AMD EPYC, Intel Xeon).", "a run of our DFT code that needed more memory, 3 runs (168 to 183 atoms): 261 to 315 s each on 16 vCPUs (AMD EPYC).", "rev-vdW-DF2 single point on a slab in our DFT code, with a search for lower electronic states, 3 runs (168 to 183 atoms): 961 to 1,170 s each on 32 vCPUs (AMD EPYC).", "a search for a fragment's poses with the learned potential PET-MAD (165 atoms): 2,507 s on 16 vCPUs (AMD EPYC).", "a search for a step's saddles with the learned potential PET-MAD, 2 runs (165 to 183 atoms): 2,865 to 3,074 s each on 16 vCPUs (AMD EPYC, Intel Xeon).", "a search for a fragment's poses among spectators with the learned potential PET-MAD (183 atoms): 1,821 s on 16 vCPUs (AMD EPYC).", "rev-vdW-DF2 search for a saddle and its ends in our DFT code, with the learned potential PET-MAD choosing the steps (183 atoms): 5,550 s on 16 vCPUs (Intel Xeon).", "r²SCAN+rVV10 single point on a slab in our DFT code, with a search for lower electronic states, 2 runs (168 to 183 atoms): 834 to 1,541 s each on 16 vCPUs (AMD EPYC, Intel Xeon).", "optB88-vdW single point on a slab in our DFT code, with a search for lower electronic states, 2 runs (168 to 183 atoms): 304 to 575 s each on 16 vCPUs (AMD EPYC, Intel Xeon).", "RPBE single point on a slab in our DFT code, with a search for lower electronic states, 2 runs (168 to 183 atoms): 168 to 331 s each on 16 vCPUs (AMD EPYC).", "rev-vdW-DF2 single point on a slab in our DFT code, with a search for lower electronic states (168 atoms): 190 s on 16 vCPUs (Intel Xeon).", "rev-vdW-DF2 force constants of an adsorbate by finite differences in our DFT code, 3 runs (183 atoms): 1,994 to 3,532 s each on 16 vCPUs (AMD EPYC, Intel Xeon)."]}